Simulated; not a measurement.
{"film": "PtSi", "face": "PtSi(011)", "precursor": "Pt(CH3)3Cp", "co_reactants": ["SiH3CH3"], "abbreviations": {"CpH": "cyclopentadiene, C5H6", "Cp": "cyclopentadienyl, C5H5"}, "about": "A calculated cycle of thermal atomic layer deposition (ALD), in growth on one face of the film itself, so it says nothing of nucleation on another material. Its values are calculated, and use a measurement only where they say so. The precursor and the process may never have been tried, and volatility wasn't calculated. * marks an adsorbed species, (g) a gas and (s) a solid. Formulas show which atoms are joined, and no multiple bonds.", "caveat": "In rev-vdW-DF2's tests of this slab with Cl, CO and an adatom, a finer k-mesh than the energies' moved an energy of adsorption by up to 0.02 eV (1.4%), and more held layers by 0.11 eV (9.7%), where the percentages are of those energies' mean size.", "series": ["Thermal ALD on PtSi(011) with SiH3CH3, in which the metal's precursor changes", "Thermal ALD on PtSi(011) from Pt(CH3)3Cp, in which the co-reactant changes", "Thermal ALD from Pt(CH3)3Cp and SiH3CH3, in which the film or its face changes"], "conditions": "Pt(CH3)3Cp at 10 Pa for 2 s, then SiH3CH3 at 100 Pa for 10 s, each followed by 5 s in vacuum.", "method": {"slab": "The slab was cut from the crystal at rev-vdW-DF2's lattice (a = 5.657, b = 3.626, c = 5.967 Å), and is 8.2 Å thick, with its lowest 50% of atoms held and Si outermost. In rev-vdW-DF2 it had the lowest surface energy of 37 endings of 9 low-index faces that aren't polar, each in its smallest cell, at chemical potentials midway between those of the film's equilibria with its two neighbouring solids.", "dft": "Plane-wave PAW DFT in our DFT code. Each adsorbed fragment and each step was calculated alone on a slab about 11 to 14 Å wide. Learned potentials proposed poses and paths, and rev-vdW-DF2 gave the structures and the adsorbates' harmonic vibrations. r²SCAN+rVV10, optB88-vdW and RPBE are single points on those. optB88-vdW is close kin to rev-vdW-DF2, so their agreement shows little. RPBE has no dispersion, and can leave a molecule unbound on those structures, which acts as a false barrier to its landing, so its kinetics means little for bulky precursors.", "network": "The steps were listed by rule: the loss of each ligand, the scissions of small fragments, chosen transfers of H and of ligands, and the ways to volatile products. A step outside that list may be faster. A metal complex or silane that any of our cycles doses is taken only in the pose in which it lands, even where a step makes it on the face. Some have a form that is lower by 0.2 to about 2 eV, so such a step can be far too slow. A larger ligand breaks down only by the one or two routes that a rough search with the learned potential PET-MAD found easiest, and takes H in one order. That choice matters: for one Ru precursor, adding other cycles' carbon fragments cut the growth 7 to 600 times, and the precursor's own deposition thousands of times.", "rates": "Harmonic transition-state theory, on the adsorbates' own modes less a saddle's lowest, with those under 50 cm⁻¹ raised to that, and ideal gases with their full entropy. There's no tunnelling, and equivalent paths count once. Diffusion and a molecule's landing in its adsorbed state are assumed to have no barrier. An atom joins or leaves a solid, with no barrier, as a bare adatom. On a flat face a lone one usually lies well above the solid, so the last ligand may leave more easily at a real step or island. A metal atom can also do so with one of the face's O, as at a kink, and in a further run with one halogen. Either can give etching, which may or may not be real. Where DFT's layers of a compound film's own elements, or of Al or Zn, gather into islands, atoms also pass straight between those and the solids, which can speed etching as well as growth, though a step's values are a lone adatom's. Other atoms first have to leave theirs.", "simulation": "Our own mean-field rate equations, with 15 sites a nm² and nothing fitted to measurements, ran from the clean face for up to 100 cycles. Residues can go on building up for thousands, so even a growth that isn't marked as still changing may later fall, or stop. By-products never return, one with a metal, Si or B but no C or H leaves no faster than its vapour pressure in that functional allows (where it isn't also a reactant, and the calculated solids and 100 Pa of O2 can make it up; RPBE's is often many powers of ten above the others', and can give false etching), and the face keeps its structure. In a cycle, residues stay on top and block the face, and a solid that their chemical potentials favour is only noted. The precursor was also run by itself, on the steps that all its cycles on this face share, and once more with its metal's carbides, nitrides, oxides and phosphides free to grow and one atomic layer of the film within reach. Any carbon of its own can also become graphite, with no barrier, in a third such run, and in no other. In those three its own O, and its N except on a nitride, are crowded as its other fragments are. No other solid has a surface of its own, so the model can miss the growth of an oxide that ends a real window. The cycles ended sooner only where they repeated exactly, or were very slow to integrate. Any others are marked as still changing if their deposit varied by over 5% plus 0.005 atoms a nm² in the last 30, unless they swing. A swing's mean can depend on the time steps. The metal and each calculated compound of the film's two elements can grow, with no barrier to nucleation or to mixing, though a bare metal atom reaches a compound only through its pure solid, and one atomic layer of the earlier film can react in each cycle, or in the whole of a reactant's run by itself. Many windows rest on that depth. Pt2Si3 is left out, as it's unstable to PtSi and Si at 300 °C in all four functionals. Si or B that nothing takes up stays adsorbed, so its dose limits itself by assumption. Bare foreign adatoms that are under 1e-20 a site name no solid, unless the face also holds islands of them, or bare carbon chains.", "crowding": "A fragment's binding weakens as in DFT's layers of it, or of one with the same two or more atoms other than H, and steeply beyond the densest, which a small cell can make too sharp for a large ligand. Any other, and NH3, is raised by the layer's spreading pressure times its van der Waals footprint, and if it's volatile by at most its binding. Any attraction in DFT's layers is left out, unless single atoms gather into islands. A gas with a calculated vapour pressure counts as volatile above 1e-4 Pa, a sharp switch that can itself start or stop the growth. Only this cycle's own layers lend their curves, so another cycle on this face may crowd the same fragment differently. A molecule that may lie on top of the layer takes almost no room, so one that evaporates slowly can pile up past a layer. A metal complex's saddle is raised as its reactants are, and any other by the mean of its two sides. There are no hydrogen bonds between unlike species, so NH3 and H2O are hindered too much. In 5678 of our rev-vdW-DF2 calculations of a fragment or a saddle in a layer of another, made after this rule was chosen, the mean rise was 0.52 eV, and 0.80 eV by this rule, whose mean error was 0.50 eV (77% of the rises' mean size). 40% of those layers were of O, CO, Cl or F, and 75% on pure metals. A full layer can jam, since a step's products need their whole size in it, which can give a false lack of growth. Growth can be very sensitive to those sizes: making one residue 7% smaller cut one cycle's a hundredfold, and giving fragments that differ only in H their own sizes, in place of one, moved some onsets by over 200 K, in several functionals alike. The model also assumes that H crowds only H, that bare metal atoms crowd only each other, that a co-reactant's own O, N, halogen, Si, B, Al or Zn species crowd only each other (but for O beside a halide or oxide precursor), and that all the rest crowd each other. In DFT's layers those groups do crowd each other. The assumption stands in for a real layer's defects and for reactions on top of it, so the groups' amounts can add up to more than a real face holds. One further run has a single group. Where a layer was calculated in two cells, and its lone fragment binds more strongly in the wider one than in the narrower, that gain is left out, as is any smaller repulsion."}, "checks_against_measurements": ["This model missed our pass mark against published processes (70% of each outcome right, and temperatures within 50 K, better than guessing their median and 75% in order). So did an earlier version, whose cases guided its changes. It ran at its own doses, on flat faces, and is fitted to no case, but wasn't built blind to any. Growth counted, self-limited or not, at any temperature that the paper tried, unless one foreign solid stayed favoured. The figures are rev-vdW-DF2's. Its new cases are too few for a pass. Of 6 processes that grew the metal, it grew it in 3, but all of those are just old cases with one more dose. In 6 that grew an oxide or a nitride, it grew no metal, but nothing else either. For 7 precursors, its temperatures of decomposition were a mean 219 K from the published ones (42% of the absolute temperature; +162 K with its sign), or 120 K (23%; +40 K) if their carbon can become graphite, against 85 K for guessing their median. Many of the published ones are only upper bounds, and one is disputed. On the old cases, which are no test of the changes, it grew the metal in 19 of the 24 that did (RPBE in 4, and rev-vdW-DF2 in 2 if every adsorbate crowds every other), and wrongly in 3 of the 11 that didn't. It was off by 78 K (16%; +58 K) in 18 lowest reported temperatures of growth, against 47 K for guessing, and by 267 K (50%; +255 K) in 8 of decomposition, or 126 K (24%; +37 K) with graphite, against 86 K. Temperatures outside 50 to 650 °C count as those ends, and without graphite 9 of the 15 precursors didn't decompose below 650 °C. Most of the processes that grew the metal burn the ligands of Ru, Rh or Ir, and none confirms the model's growth from a chloride, or of a silicide or an aluminide.", "Against the tabulated enthalpies of 26 whole reactions of 12 precursors (halides, carbonyls and RuO₄), for each molecule of precursor, the mean absolute error was 1.57 eV (47% of the mean size) in rev-vdW-DF2, 1.59 (47%) in r²SCAN+rVV10, 1.94 (57%) in optB88-vdW and 1.76 (52%) in RPBE. Every one was too far uphill in every method, so the methods' spread doesn't show this error. VASP repeated three of them in all but RPBE, and was a further 0.05 to 0.36 eV uphill (2% to 13% of the error). In rev-vdW-DF2, 93 differences between them of over 0.3 eV (5.1 on average) were 15% off, and 95% had the right sign. So rev-vdW-DF2 missed our pass mark (0.5 eV and 15%). For 3 that burn two precursors' ligands, the mean absolute error was 5.53 eV (8.9% of the mean size) in rev-vdW-DF2, 4.46 (7.1%) in r²SCAN+rVV10, 5.67 (9.1%) in optB88-vdW and 4.88 (7.8%) in RPBE. So rev-vdW-DF2 missed our pass mark (the same).", "Against 15 barriers of small molecules on Ru, Rh, Ir and NiAl, derived from measurements (three are those of functionals that match molecular beams, one of them RPBE), the mean absolute error was 0.41 eV (46% of the mean size) in rev-vdW-DF2, 0.50 (55%) in r²SCAN+rVV10, 0.35 (39%) in optB88-vdW and 0.16 (18%) in RPBE. On average rev-vdW-DF2 put the 7 from the gas 0.56 eV (77%) too low, the 5 splittings on the surface 0.29 eV (31%) too low and the 3 recombinations 0.28 eV (22%) too high. In rev-vdW-DF2, 29 differences between them of over 0.2 eV (0.87 on average) were 58% off, and 86% had the right sign. So rev-vdW-DF2 missed our pass mark (0.2 eV and 25%, with differences under 50% off and 85% right in sign). RPBE met it. Trends between faces are barely tested. No measured case had a halogen, a precursor or a large ligand, or was on Mo or a silicide.", "Against 9 binding energies of H, O and small molecules on Ru, Rh and Ir, derived from measurements, the mean absolute error was 0.33 eV (29% of the mean size) in rev-vdW-DF2, 0.49 (43%) in r²SCAN+rVV10, 0.33 (29%) in optB88-vdW and 0.29 (25%) in RPBE. In rev-vdW-DF2, all of them were too strong. RPBE's error is mostly that of NH₃ and two alkanes, which it binds too weakly or not at all. In rev-vdW-DF2, 7 differences between them of over 0.2 eV (0.61 on average) were 25% off, and 100% had the right sign. So rev-vdW-DF2 missed our pass mark (0.2 eV and 25%, with differences under 50% off and 85% right in sign). Trends between faces are barely tested. No measured case had a halogen, a precursor or a large ligand, or was on Mo or a compound."], "this_network": {"fragments": 66, "steps": {"with a saddle": 90, "with no saddle on their lowest proposed path": 3, "with an estimated top": 4}, "layers": 12}, "how_steps_are_given": "Each functional's list is the reaction energy and the barrier (electronic, in eV), and log10 of the rate constant per second at 200, 300 and 400 °C. All are for the bare face, and count from reactants that lie apart, so crowding changes them. A rate is the constant times each reactant's coverage, and a landing's is for one site at its dose's pressure. The bonds and the prefactor are rev-vdW-DF2's, and the prefactor goes with the electronic barrier at 300 °C. The lists of fastest steps rank only scissions, chosen transfers and desorption, and not additions or most other reverse steps, which may be faster.", "cycle": {"simulation": "rev-vdW-DF2's at 400 °C", "outcome": "no growth of PtSi, with solid C favoured", "route": "A closed route for one unit of film, which doesn't run at any useful rate. It's pieced together from the commonest steps in any of that simulation's cycles, with a preference for taking up a co-reactant and for ordinary by-products.", "net": {"reaction": "Pt(CH3)3Cp(g) + SiH3CH3(g) → PtSi(s) + CpH(g) + 2 C2H4(g) + 3 H2(g)", "electronic energy, and free energy at 200, 300 and 400 °C with each gas at 1 bar, in eV": {"rev-vdW-DF2": [-0.38, -3.08, -3.56, -4.03], "r²SCAN+rVV10": [-0.08, -2.78, -3.25, -3.72], "optB88-vdW": [-0.3, -3.0, -3.47, -3.94], "RPBE": [-0.35, -3.05, -3.52, -3.99]}, "agreement": "The functionals agree on the sign at 300 °C, where they differ by up to 0.31 eV, or 9% of its mean size.", "by_other_methods": {"about": "Enthalpy at 298 K, partly from measurement. The gases and the solid's free atoms are in each method, in Gaussians, with rev-vdW-DF2's vibrations. The atoms condense by their elements' measured enthalpies of sublimation (CRC Handbook, 2000), and a compound forms from its elements in rev-vdW-DF2. It has no spin–orbit coupling, whose lowering of a heavy atom would put deposition further downhill. No rate or simulation uses it. Against the tabulated enthalpies of 12 reductions of gaseous halides and oxides by H₂, the mean absolute error was 0.46 eV (20% of the mean size) in ωB97M-V, 0.55 (23%) in ωB97M(2) and 0.35 (15%) in CCSD(T). So ωB97M-V missed our pass mark (0.5 eV and 15%). On the 26 reactions by which the slabs' methods were checked, the mean absolute error was 0.72 eV (21% of the mean size) in ωB97M-V, 0.85 (25%) in ωB97M(2) and 0.32 (9.4%) in CCSD(T). On the 3 that burn ligands, the mean absolute error was 1.68 eV (2.7% of the mean size) in ωB97M-V, 1.68 (2.7%) in ωB97M(2) and 0.32 (2.1%) in CCSD(T) (on the 1 that gave a value). No scored case had Rh or Ir.", "enthalpy_at_25_°C_eV": {"CCSD(T)": -0.9, "ωB97M-V": -1.07, "ωB97M(2)": -0.52}}}, "doses": [{"dose": "Pt(CH3)3Cp", "sum": "Pt(CH3)3Cp(g) + Si* → PtSi(s) + cyclo[CCCHCHCH]* + H2(g) + 3 CH3*", "steps": [{"step": "Pt(CH3)3Cp(g) → Pt(CH3)3(Cp)*", "rev-vdW-DF2": [-0.83, 0.0, 3.7, 3.6, 3.6], "r²SCAN+rVV10": [-1.06, 0.0, 3.7, 3.6, 3.6], "optB88-vdW": [-0.91, 0.0, 3.7, 3.6, 3.6], "RPBE": [0.12, 0.12, -3.1, -2.6, -2.3]}, {"step": "Pt(CH3)3(Cp)* → Pt(CH3)2(Cp)* + CH3*", "rev-vdW-DF2": [-2.98, 0.38, 8.5, 9.2, 9.6], "r²SCAN+rVV10": [-3.38, 0.42, 8.1, 8.8, 9.3], "optB88-vdW": [-2.93, 0.36, 8.8, 9.4, 9.8], "RPBE": [-2.26, 0.52, 7.0, 7.9, 8.6], "bonds_at_the_saddle": "Pt–C 2.32 Å", "log10_prefactor": 12.5}, {"step": "Pt(CH3)2(Cp)* → Pt(CH3)2* + (Cp)*", "rev-vdW-DF2": [-0.56, 0.25, 10.6, 11.0, 11.3], "r²SCAN+rVV10": [-0.66, 0.24, 10.7, 11.1, 11.4], "optB88-vdW": [-0.49, 0.28, 10.3, 10.7, 11.1], "RPBE": [-1.01, 0.26, 10.4, 10.9, 11.2], "bonds_at_the_saddle": "Pt–C 2.69 Å", "log10_prefactor": 13.2}, {"step": "(Cp)* → cyclo[CCHCHCHCH]* + H*", "note": "Its lowest proposed path had no saddle. Any further barrier is the height of a pose on that path over the lowest one.", "rev-vdW-DF2": [-0.09, 0.4, 2.7, 4.4], "r²SCAN+rVV10": [-0.19, -0.6, 1.9, 3.7], "optB88-vdW": [-0.17, 1.36, 0.5, 2.8, 4.5], "RPBE": [-0.25, 1.22, 2.0, 4.1, 5.5], "log10_prefactor": 14.8}, {"step": "cyclo[CCHCHCHCH]* → cyclo[CCCHCHCH]* + H*", "rev-vdW-DF2": [0.07, 1.33, 0.5, 2.7, 4.2], "r²SCAN+rVV10": [-0.05, 1.39, -0.2, 2.1, 3.8], "optB88-vdW": [0.07, 1.39, -0.2, 2.1, 3.8], "RPBE": [-0.06, 1.26, 1.1, 3.2, 4.7], "bonds_at_the_saddle": "C–H 1.62 Å", "log10_prefactor": 14.3}, {"step": "Pt(CH3)2* → Pt(CH3)* + CH3*", "rev-vdW-DF2": [-0.85, 0.0, 12.8, 12.8, 12.8], "r²SCAN+rVV10": [-0.98, 0.0, 13.0, 13.1, 13.1], "optB88-vdW": [-0.86, 0.0, 13.0, 13.1, 13.0], "RPBE": [-0.94, 0.0, 13.0, 13.0, 13.0], "bonds_at_the_saddle": "Pt–C 3.02 Å", "log10_prefactor": 12.8}, {"step": "Pt(CH3)* → Pt* + CH3*", "rev-vdW-DF2": [-0.53, 0.36, 8.0, 8.7, 9.1], "r²SCAN+rVV10": [-0.62, 0.33, 8.4, 9.0, 9.4], "optB88-vdW": [-0.53, 0.32, 8.4, 9.0, 9.4], "RPBE": [-0.22, 0.46, 7.0, 7.8, 8.4], "bonds_at_the_saddle": "Pt–C 2.85 Å", "log10_prefactor": 11.8}, {"step": "2 H* → H2*", "rev-vdW-DF2": [1.23, 1.66, -3.5, -0.6, 1.4], "r²SCAN+rVV10": [1.59, 1.9, -6.1, -2.7, -0.3], "optB88-vdW": [1.2, 1.7, -4.0, -1.0, 1.1], "RPBE": [1.2, 1.7, -3.9, -0.9, 1.2], "bonds_at_the_saddle": "H–H 0.98 Å", "log10_prefactor": 14.0}, {"step": "H2* → H2(g)", "rev-vdW-DF2": [0.05, 0.05, 11.8, 11.7, 11.6], "r²SCAN+rVV10": [0.05, 0.05, 11.8, 11.8, 11.7], "optB88-vdW": [0.07, 0.07, 11.6, 11.5, 11.5], "RPBE": [-0.01, 0.0, 12.4, 12.3, 12.1], "log10_prefactor": 12.2}, {"step": "Pt* → Pt(s)", "reaction_energy_eV": {"rev-vdW-DF2": -0.51, "r²SCAN+rVV10": -0.51, "optB88-vdW": -0.49, "RPBE": -0.42}}, {"step": "Pt(s) + Si* → PtSi(s)", "reaction_energy_eV": {"rev-vdW-DF2": -1.54, "r²SCAN+rVV10": -1.6, "optB88-vdW": -1.52, "RPBE": -1.53}}]}, {"dose": "SiH3CH3", "sum": "cyclo[CCCHCHCH]* + SiH3CH3(g) + 3 CH3* → CpH(g) + 2 C2H4(g) + 2 H2(g) + Si*", "steps": [{"step": "SiH3CH3(g) → SiH3CH3*", "rev-vdW-DF2": [-0.3, 0.0, 5.1, 5.0, 5.0], "r²SCAN+rVV10": [-0.33, 0.0, 5.1, 5.0, 5.0], "optB88-vdW": [-0.38, 0.0, 5.1, 5.0, 5.0], "RPBE": [0.17, 0.17, 1.1, 1.6, 2.0]}, {"step": "SiH3CH3* → SiH2CH3* + H*", "rev-vdW-DF2": [-1.36, 0.35, 8.5, 9.1, 9.5], "r²SCAN+rVV10": [-1.66, 0.23, 9.8, 10.1, 10.4], "optB88-vdW": [-1.3, 0.45, 7.5, 8.2, 8.8], "RPBE": [-1.32, 0.42, 7.7, 8.4, 9.0], "bonds_at_the_saddle": "Si–H 1.71 Å", "log10_prefactor": 12.2}, {"step": "SiH2CH3* → SiHCH3* + H*", "rev-vdW-DF2": [-0.24, 0.65, 5.6, 6.7, 7.5], "r²SCAN+rVV10": [-0.37, 0.69, 5.1, 6.3, 7.2], "optB88-vdW": [-0.16, 0.72, 4.8, 6.1, 7.0], "RPBE": [-0.13, 0.89, 3.0, 4.6, 5.7], "bonds_at_the_saddle": "Si–H 2.32 Å", "log10_prefactor": 12.4}, {"step": "SiHCH3* → SiCH3* + H*", "rev-vdW-DF2": [-0.48, 0.39, 9.0, 9.7, 10.1], "r²SCAN+rVV10": [-0.51, 0.46, 8.3, 9.1, 9.7], "optB88-vdW": [-0.45, 0.44, 8.5, 9.3, 9.8], "RPBE": [-0.47, 0.49, 7.9, 8.8, 9.4], "bonds_at_the_saddle": "Si–H 2.35 Å", "log10_prefactor": 13.1}, {"step": "SiCH3* → CH3* + Si*", "rev-vdW-DF2": [-0.32, 1.45, -1.9, 0.7, 2.6], "r²SCAN+rVV10": [-0.52, 1.53, -2.7, 0.0, 2.0], "optB88-vdW": [-0.29, 1.46, -2.1, 0.6, 2.5], "RPBE": [-0.4, 1.46, -2.0, 0.6, 2.5], "bonds_at_the_saddle": "C–Si 2.05 Å", "log10_prefactor": 13.4}, {"step": "CH3* → CH2* + H*", "times": "4", "rev-vdW-DF2": [0.87, 1.88, -6.5, -3.2, -0.9], "r²SCAN+rVV10": [0.83, 2.0, -7.8, -4.3, -1.8], "optB88-vdW": [0.9, 1.95, -7.2, -3.8, -1.4], "RPBE": [1.0, 2.07, -8.6, -4.9, -2.3], "bonds_at_the_saddle": "C–H 1.79 Å", "log10_prefactor": 13.3}, {"step": "cyclo[CCCHCHCH]* + H* → cyclo[CCHCHCHCH]*", "rev-vdW-DF2": [-0.07, 1.25, 0.1, 2.4, 3.9], "r²SCAN+rVV10": [0.05, 1.44, -1.9, 0.7, 2.5], "optB88-vdW": [-0.07, 1.31, -0.6, 1.8, 3.5], "RPBE": [0.06, 1.32, -0.6, 1.8, 3.4], "bonds_at_the_saddle": "C–H 1.62 Å", "log10_prefactor": 13.4}, {"step": "cyclo[CCHCHCHCH]* + H* → (Cp)*", "note": "Its lowest proposed path had no saddle. Any further barrier is the height of a pose on that path over the lowest one.", "rev-vdW-DF2": [0.09, -2.1, 0.5, 2.3], "r²SCAN+rVV10": [0.19, 1.66, -4.2, -1.2, 0.9], "optB88-vdW": [0.17, 1.53, -2.9, -0.1, 1.8], "RPBE": [0.25, -2.2, 0.4, 2.3], "log10_prefactor": 13.3}, {"step": "(Cp)* + H* → CpH*", "rev-vdW-DF2": [-0.33, 1.12, 1.6, 3.6, 5.1], "r²SCAN+rVV10": [-0.27, 1.29, -0.2, 2.1, 3.8], "optB88-vdW": [-0.38, 1.12, 1.6, 3.7, 5.1], "RPBE": [-0.28, 1.11, 1.8, 3.8, 5.2], "bonds_at_the_saddle": "C–H 1.36 Å", "log10_prefactor": 13.5}, {"step": "CpH* → CpH(g)", "rev-vdW-DF2": [2.18, 2.18, -4.1, -0.2, 2.5], "r²SCAN+rVV10": [2.59, 2.59, -8.4, -3.8, -0.5], "optB88-vdW": [2.17, 2.17, -4.0, -0.1, 2.5], "RPBE": [1.18, 1.18, 6.6, 8.6, 10.0], "log10_prefactor": 19.0}, {"step": "2 CH2* → C2H4*", "times": "2", "rev-vdW-DF2": [-1.33, 0.98, 4.3, 6.1, 7.3], "r²SCAN+rVV10": [-1.36, 1.03, 3.7, 5.6, 6.9], "optB88-vdW": [-1.36, 0.9, 5.1, 6.7, 7.9], "RPBE": [-1.52, 0.82, 5.9, 7.4, 8.4], "bonds_at_the_saddle": "C–C 2.93 Å", "log10_prefactor": 14.6}, {"step": "C2H4* → C2H4(g)", "times": "2", "rev-vdW-DF2": [1.8, 1.8, -1.3, 1.9, 4.1], "r²SCAN+rVV10": [2.14, 2.14, -4.9, -1.1, 1.6], "optB88-vdW": [1.76, 1.76, -0.9, 2.2, 4.4], "RPBE": [1.32, 1.32, 3.8, 6.1, 7.7], "log10_prefactor": 17.7}, {"step": "2 H* → H2*", "times": "2", "values": "as above"}, {"step": "H2* → H2(g)", "times": "2", "values": "as above"}]}]}, "competing_reactions": {"fastest_steps_of_each_reactant_and_ligand": {"Pt(CH3)3(Cp)*": [{"step": "Pt(CH3)3(Cp)* → Pt(CH3)3Cp(g)", "rev-vdW-DF2": [0.83, 0.83, 9.7, 11.0, 11.9], "r²SCAN+rVV10": [1.06, 1.06, 7.2, 9.0, 10.2], "optB88-vdW": [0.91, 0.91, 8.8, 10.3, 11.3], "RPBE": [-0.12, 0.0, 13.0, 13.1, 13.1], "log10_prefactor": 18.3}, {"step": "Pt(CH3)3(Cp)* → Pt(CH3)2(Cp)* + CH3*", "values": "as above"}, {"step": "Pt(CH3)3(Cp)* → Pt(cyclo[CCHCHCHCH])(CH3)3* + H*", "rev-vdW-DF2": [-1.56, 0.64, 6.9, 7.9, 8.5], "r²SCAN+rVV10": [-1.93, 0.65, 6.9, 7.8, 8.5], "optB88-vdW": [-1.61, 0.68, 6.5, 7.5, 8.2], "RPBE": [-0.95, 0.96, 3.6, 5.1, 6.1], "bonds_at_the_saddle": "C–H 1.52 Å", "log10_prefactor": 13.5}], "SiH3CH3*": [{"step": "SiH3CH3* → SiH3CH3(g)", "rev-vdW-DF2": [0.3, 0.3, 12.0, 12.4, 12.6], "r²SCAN+rVV10": [0.33, 0.33, 11.7, 12.2, 12.4], "optB88-vdW": [0.38, 0.38, 11.1, 11.7, 12.0], "RPBE": [-0.17, 0.0, 13.0, 13.1, 13.1], "log10_prefactor": 15.0}, {"step": "SiH3CH3* → SiH2CH3* + H*", "values": "as above"}, {"step": "SiH3CH3* → SiH3* + CH3*", "rev-vdW-DF2": [-1.41, 1.23, -1.2, 0.9, 2.5], "r²SCAN+rVV10": [-1.71, 1.16, -0.5, 1.6, 3.0], "optB88-vdW": [-1.35, 1.33, -2.3, 0.1, 1.7], "RPBE": [-1.36, 1.54, -4.6, -1.8, 0.1], "bonds_at_the_saddle": "C–Si 2.43 Å", "log10_prefactor": 11.7}], "CH3*": [{"step": "CH3* → CH2* + H*", "values": "as above"}, {"step": "CH3* → CH3(g)", "rev-vdW-DF2": [3.03, 3.03, -14.7, -9.3, -5.6], "r²SCAN+rVV10": [3.08, 3.08, -15.2, -9.8, -6.0], "optB88-vdW": [2.99, 2.99, -14.3, -9.0, -5.3], "RPBE": [2.65, 2.65, -10.7, -6.0, -2.8], "log10_prefactor": 17.3}], "(Cp)*": [{"step": "(Cp)* → cyclo[CCHCHCHCH]* + H*", "values": "as above"}, {"step": "(Cp)* → CHCHCHCHCH*", "rev-vdW-DF2": [0.3, 1.79, -4.5, -1.2, 1.1], "r²SCAN+rVV10": [0.24, 1.89, -5.5, -2.1, 0.4], "optB88-vdW": [0.15, 1.66, -3.1, -0.1, 2.0], "RPBE": [0.26, 1.69, -3.4, -0.3, 1.8], "bonds_at_the_saddle": "C–C 2.33 Å", "log10_prefactor": 14.5}]}, "the_precursor_alone": {"about": "One dose and purge of the precursor on the clean face at 400 °C, in rev-vdW-DF2's simulation.", "gases_given_off_less_taken_up_per_nm2": {"H2(g)": 1.2, "Pt(CH3)3Cp(g)": -1.1, "C2H4(g)": 0.39, "CpH(g)": 0.13}, "left_on_each_nm2": {"CH3*": 2.6, "cyclo[CCCHCHCH]*": 1.0, "H*": 0.15}, "one_of_its_routes": "5 PtSi(s) + Pt(CH3)3Cp(g) → Pt6Si5(s) + cyclo[CCCHCHCH]* + H2(g) + 3 CH3*", "steps": [{"step": "Pt(CH3)3Cp(g) → Pt(CH3)3(Cp)*", "values": "as above"}, {"step": "Pt(CH3)3(Cp)* → Pt(CH3)2(Cp)* + CH3*", "values": "as above"}, {"step": "Pt(CH3)2(Cp)* → Pt(CH3)2* + (Cp)*", "values": "as above"}, {"step": "(Cp)* → cyclo[CCHCHCHCH]* + H*", "values": "as above"}, {"step": "cyclo[CCHCHCHCH]* → cyclo[CCCHCHCH]* + H*", "values": "as above"}, {"step": "Pt(CH3)2* → Pt(CH3)* + CH3*", "values": "as above"}, {"step": "Pt(CH3)* → Pt* + CH3*", "values": "as above"}, {"step": "2 H* → H2*", "values": "as above"}, {"step": "H2* → H2(g)", "values": "as above"}, {"step": "Pt* → Pt(s)", "values": "as above"}, {"step": "6 PtSi(s) → Pt6Si5(s) + Si*", "reaction_energy_eV": {"rev-vdW-DF2": 0.8, "r²SCAN+rVV10": 0.7, "optB88-vdW": 0.73, "RPBE": 0.7}}, {"step": "Pt(s) + Si* → PtSi(s)", "values": "as above"}]}, "by_thermodynamics": {"about": "Each reactant's most favourable overall reaction by itself or with the film, whatever its rate, among the calculated solids and this network's gases, by rev-vdW-DF2's free energy at 300 °C.", "Pt(CH3)3Cp": {"reaction": "PtSi(s) + Pt(CH3)3Cp(g) → Pt2Si(s) + 9/2 C(s) + 7/2 CH4(g)", "electronic energy, and free energy at 200, 300 and 400 °C with each gas at 1 bar, in eV": {"rev-vdW-DF2": [-5.64, -6.93, -7.18, -7.41], "r²SCAN+rVV10": [-5.93, -7.22, -7.47, -7.7], "optB88-vdW": [-5.72, -7.01, -7.25, -7.49], "RPBE": [-5.15, -6.45, -6.69, -6.92]}, "agreement": "The functionals agree on the sign at 300 °C, where they differ by up to 0.78 eV, or 11% of its mean size."}, "SiH3CH3": {"reaction": "SiH3CH3(g) → SiC(s) + 3 H2(g)", "electronic energy, and free energy at 200, 300 and 400 °C with each gas at 1 bar, in eV": {"rev-vdW-DF2": [-0.01, -1.2, -1.57], "r²SCAN+rVV10": [0.08, -1.11, -1.29, -1.48], "optB88-vdW": [0.03, -1.17, -1.35, -1.53], "RPBE": [0.6, -0.59, -0.77, -0.96]}}}, "decomposition_in_the_gas": {"method": "Single points in Gaussian bases in our DFT code, on PBE0-D3(BJ) structures, for the single steps that a search with the learned potential OrbMol-v2 found likeliest. Saddles have transition-state theory's rates, and bonds that break without one a ceiling, from rejoining at every collision. The rates are for 10 Pa of the vapour in 100 Pa of N2, and are forward ones alone, so less is lost where the products rejoin. Surfaces, chains and routes of several steps aren't counted, and can be far faster. Against 5 measured rates of silanes' and aluminium alkyls' eliminations at high pressure, the rates were off by a mean factor of 18.1 in ωB97M-V, 19.8 in PBE0-D3(BJ) and 86.0 in r²SCAN-D4. As free-energy barriers, in ωB97M-V, 8 differences between them of over 0.2 eV (0.68 on average) were 29% off, and 100% had the right sign. So ωB97M-V missed our pass mark (tenfold, with differences under 50% off and 85% right in sign). No transition metal's rate was checked, nor the slowing at low pressure. These rates aren't in the simulation.", "Pt(CH3)3Cp": {"fastest_at_400_°C": "Pt(CH3)3Cp → Pt(CH3)2Cp + CH3", "doubts": ["The total lacks Pt(CH3)3Cp → Pt(cyclo[CCHCHCHCH])(CH3)2 + CH4, which has no rate but may be faster."], "log10 of a ceiling on the calculated channels' forward rate per second at 200, 300 and 400 °C": {"ωB97M-V": [-4.9, -0.8, 2.1], "PBE0-D3(BJ)": [-4.5, -0.5, 2.4], "r²SCAN-D4": [-3.4, 0.5, 3.2], "ωB97M(2)": [-6.5, -2.1, 1.0], "CCSD(T)": [-6.0, -1.7, 1.3]}}, "SiH3CH3": {"fastest_at_400_°C": "SiH3CH3 → SiHCH3 + H2", "doubts": ["This molecule is one of the check's. At 915 °C and high pressure, ωB97M-V's rate for single molecules is 1.8 times too slow."], "log10 of the calculated channels' forward rate per second at 200, 300 and 400 °C": {"ωB97M-V": [-14.1, -9.2, -5.7], "PBE0-D3(BJ)": [-12.9, -8.2, -4.9], "r²SCAN-D4": [-12.6, -7.9, -4.7], "ωB97M(2)": [-15.1, -10.0, -6.4], "CCSD(T)": [-14.6, -9.5, -6.0]}}}}, "simulated_growth": {"about": "Simulated every 25 °C. Growth is the metal's atoms a nm² in the last cycle, and counts from 0.15. It's unlimited, as in chemical vapour deposition, if it's over 30 or if a dose of the precursor by itself still deposits over a quarter as much after 200 to 1,900 s of it, on the shared steps, which lack any traps or routes that this cycle's add. That deposit may then still be changing, by tenfold or more. What one reactant deposits otherwise is named at about that share, and etching is a net loss of the metal. Such rates assume an endless supply of gas. Self-limited growth needn't be saturated, since the cycle may clear the residues that stop a reactant by itself. A window is where growth is self-limited, the metal's share of the deposit is within 9 at.% of the film's, the precursor doesn't go on depositing with its residues, and no foreign solid is named. One is named only if it's favoured at the end of every dose (in unlimited growth, of the precursor's), among the elements and the incomplete set of compounds, nearly all binary, that were calculated. The face also has to hold over one atom a nm² of each of its foreign elements, even if only in whole ligands, so a solid may be favoured within a window too. Of several, the one that gains most for each of its atoms is named, though another may be more stable. All four functionals put every checked deposition from a halide, a carbonyl or RuO4 too far uphill, by about half of its enthalpy's mean size, so a lack of growth, or etching, may be false even where they agree.", "doubt": "The precursor's carbon has no sink in the model's main runs, so any that stays shuts the face, and limits the growth by assumption. A lack of deposition by the precursor alone, or a window's upper end, is therefore no sign that it's stable. In the other limit, if its carbon can also become graphite with no barrier, which may be too easy, the precursor alone first goes on depositing at 650 °C in rev-vdW-DF2. Only bare C atoms and chains become graphite, so any other fragments can jam the face, and delay that by over 100 K. Near or below the simulated amounts of Si*, DFT's layers rebuild the face or react, so their saturation is unsure, and a real face may go on reacting.", "rev-vdW-DF2": {"outcomes": {"50 to 175 °C": "no growth of PtSi", "200 to 650 °C": "no growth of PtSi, with solid C favoured"}, "°C": [100, 150, 200, 250, 300, 350, 400], "Pt in a cycle": [0, 0, 0, 0, 0.0078, 0.015, 0.0083], "Si in a cycle": [0, 0, 0, 0, 0.0078, 0.015, 0.0083], "Pt from the precursor alone, with no sink for its carbon": [0, 0, 0, 0, 0, 0.016, 0.0087], "Pt from the precursor alone, if its residues can form solids, and its carbon graphite, with no barrier": [0, 0, 0, 0, 0, 0.016, 0.0087], "still_changing_in_the_last_cycle": "350 and 500 to 575 °C", "C left in broken ligands by its first dose": [0.9, 2.4, 4.0, 4.4, 4.6, 4.6, 5.0], "at_400_°C_where_the_cycles_give_no_growth": {"left_on_each_nm2": {"Si*": 16, "cyclo[CCCHCHCH]*": 3.2}, "most_limiting_step": "The face is still slowly filling with C, of which the doses remove less than they bring."}}, "r²SCAN+rVV10": {"outcomes": {"50 to 225 °C": "no growth of PtSi", "250 to 275 °C": "no growth of PtSi, with solid C favoured", "300 °C": "no growth of PtSi, with solid SiC favoured", "325 to 650 °C": "no growth of PtSi, with solid C favoured"}, "°C": [100, 150, 200, 250, 300, 350, 400], "Pt in a cycle": [0, 0, 0, 0, 0, 0.021, 0.0099], "Si in a cycle": [0, 0, 0, 0, 0, 0.021, 0.0099], "Pt from the precursor alone, with no sink for its carbon": [0, 0, 0, 0, 0, 0.013, 0.022], "Pt from the precursor alone, if its residues can form solids, and its carbon graphite, with no barrier": [0, 0, 0, 0, 0, 0.013, 0.022], "still_changing_in_the_last_cycle": "125 and 375 to 425 °C", "C left in broken ligands by its first dose": [2.5, 4.2, 5.8, 5.3, 5.0, 5.1, 5.2], "at_400_°C_where_the_cycles_give_no_growth": {"left_on_each_nm2": {"Si*": 16, "cyclo[CCCHCHCH]*": 3.8, "H*": 0.26}, "most_limiting_step": "The face is still slowly filling with C, of which the doses remove less than they bring."}}, "optB88-vdW": {"outcomes": {"50 to 200 °C": "no growth of PtSi", "225 to 650 °C": "no growth of PtSi, with solid C favoured"}, "°C": [100, 150, 200, 250, 300, 350, 400], "Pt in a cycle": [0, 0, 0, 0, 0.0052, 0.028, 0.0072], "Si in a cycle": [0, 0, 0, 0, 0.0052, 0.028, 0.0072], "Pt from the precursor alone, with no sink for its carbon": [0, 0, 0, 0, 0, 0.021, 0.0077], "Pt from the precursor alone, if its residues can form solids, and its carbon graphite, with no barrier": [0, 0, 0, 0, 0, 0.021, 0.0077], "still_changing_in_the_last_cycle": "325 to 375 and 525 to 625 °C", "earlier_cycles_that_did_grow_where_the_last_doesn't,_if_ten_or_more": {"400 °C": 14}, "C left in broken ligands by its first dose": [2.2, 3.8, 4.7, 4.9, 4.9, 5.0, 5.5], "at_400_°C_where_the_cycles_give_no_growth": {"left_on_each_nm2": {"Si*": 16, "cyclo[CCCHCHCH]*": 4.3}, "most_limiting_step": "The face is still slowly filling with C, of which the doses remove less than they bring."}}, "RPBE": {"outcomes": {"50 to 225 °C": "no growth of PtSi", "250 to 350 °C": "no growth of PtSi, with solid C favoured", "375 to 650 °C": "no growth of PtSi"}, "°C": [100, 150, 200, 250, 300, 350, 400], "Pt in a cycle": [0, 0, 0, 0, 0, 0, 0], "Si in a cycle": [0, 0, 0, 0, 0, 0, 0], "Pt from the precursor alone, with no sink for its carbon": [0, 0, 0, 0, 0, 0, 0], "Pt from the precursor alone, if its residues can form solids, and its carbon graphite, with no barrier": [0, 0, 0, 0, 0, 0, 0], "C left in broken ligands by its first dose": [0, 0, 0, 0, 0, 0, 0], "at_400_°C_where_the_cycles_give_no_growth": {"left_on_each_nm2": {"Si*": 10, "CH3*": 0.066}, "most_limiting_step": "Pt(CH3)3(Cp)* → Pt(CH3)2(Cp)* + CH3*, in the dose and purge of Pt(CH3)3Cp. Its barrier on the bare face is 0.52 eV. Made ten times faster both ways, it raises the growth a few cycles later from 6.2e-06 to 4.1e-05, the most of 25 tried that pile up no residue. Over the last 20 of 200 more cycles the mean growth is 4.1e-05 with that haste, and 6.2e-06 without."}}, "rev-vdW-DF2, if every adsorbate crowds every other": {"50 to 225 °C": "no growth of PtSi", "250 to 350 °C": "no growth of PtSi, with solid C favoured", "375 to 650 °C": "no growth of PtSi"}}, "one_simulated_cycle": {"about": "Cycle 100 of rev-vdW-DF2's simulation at 400 °C, on each nm². Only the largest amounts are given.", "doses": [{"dose": "Pt(CH3)3Cp", "gases_given_off_less_taken_up": {"H2(g)": 0.013, "Pt(CH3)3Cp(g)": -0.0083, "C2H4(g)": 0.0083}, "left_after_its_purge": {"Si*": 16, "cyclo[CCCHCHCH]*": 3.2}, "change_in_solids": {}}, {"dose": "SiH3CH3", "gases_given_off_less_taken_up": {"H2(g)": 0.025, "SiH3CH3(g)": -0.0083, "C2H4(g)": 0.007}, "left_after_its_purge": {"Si*": 16, "cyclo[CCCHCHCH]*": 3.2}, "change_in_solids": {}}], "atoms_still_piling_up_in_each_cycle": {"C": 0.04, "H": 0.024}}, "simulated_window_up_to_400_°C": {"rev-vdW-DF2": "none", "r²SCAN+rVV10": "none", "optB88-vdW": "none", "RPBE": "none", "agreement": "No functional has one.", "rev-vdW-DF2, if every adsorbate crowds every other": "none"}}